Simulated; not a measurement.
{"material": "Fm-3m Al(111) on Fm-3m DyH₂(111)", "family": "joints between two conductors", "design": {"substrate": "DyH2", "film": "Al", "fit": 1}, "method": "One abrupt interface between two stoichiometric slabs in vacuum, at 0 K, with the film strained to the substrate. Each crystal was relaxed beforehand in r²SCAN+rVV10 in VASP. The learned potential PET-MAD ranked its faces and endings, and with D3 chose the arrangement, and but for a ferromagnet set the film's thinning and inner displacements and each slab's far face, which DFT holds as they are. r²SCAN+rVV10 in our DFT code (PAW, 480 eV, dipole correction) relaxed up to 6 Å on each side of the interface, and the same atoms of each slab alone, for up to three pairs of endings. The values are those of the pair with the highest work of separation less what its two cuts cost in the potential.", "check_against_measurements": {"summary": "The works were compared with published values for 30 pairs. The 6 pairs of solid elements, whose values rest on estimated surface energies, were 0.27 J/m² off (root mean square), but the 24 of a metal on a carbide, nitride or boride, mostly measured as liquid drops and then raised by 28% (the median by which the solid metals' calculated surface energies exceed their liquids' measured surface tensions), were 1.3 J/m² too high on average, and their differences hardly beat predicting none (1.15 against 1.26 J/m²). The work functions of 41 faces, nearly all of elements, were 0.31 eV off, and 0.11 eV too low on average. Works between other compounds, and the distance, are unchecked. About a fifth of the library was added after this comparison: most of its magnets, ordered alloys and semimetals, every crystal of over 24 atoms, and those with Pr, Nd or a noble gas.", "properties": {"work of separation": {"bar": "missed, with an error in a change of 1.18 J/m², against a bar of 0.45 and 1.44 for predicting no change", "least_change_taken_as_resolved": "1.45 J/m²"}, "contact potential": {"bar": "missed, with an error in a change of 0.41 eV, against a bar of 0.30 and 0.82 for predicting no change", "least_change_taken_as_resolved": "0.45 eV"}}}, "known_limit": "Where our DFT code holds a lanthanide's 4f shell in the core, it uses pslibrary's PAW files with an added f projector. That projector was set by agreement with VASP, so a repeat in VASP isn't wholly independent.", "warnings": ["The 4f electrons of Dy are held in the core, as for a trivalent atom.", "Nothing tests whether the two crystals would react, or whether this interface could be grown. Other faces, endings or oxygen contents can give very different values."], "substrate": {"formula": "DyH2", "space_group": "Fm-3m", "lattice_lengths_A": [5.168, 5.168, 5.168], "face": "(111)", "cells_in_the_ending": 1, "outer_planes_before_relaxing": "H, Dy at 0.7 Å, H at 1.5 Å, H at 3.0 Å", "bare_work_function_eV": 2.96}, "film": {"formula": "Al", "space_group": "Fm-3m", "lattice_lengths_A": [3.978, 3.978, 3.978], "face": "(111)", "cells_in_the_ending": 1, "outer_planes_before_relaxing": "Al, Al at 2.3 Å", "bare_work_function_eV": 4.09}, "fit": "12 cells of Al(111) on 7 of DyH₂(111), with [1-21] along [2-31], in 81.0 Å² and 156 atoms; the film is strained by −0.8% and −0.8% in the plane and +0.8% along its normal", "values": {"work_of_separation_J_per_m2": 1.51, "shortest_distance_across_A": 2.08, "contact_potential_eV": 1.13}, "standard_errors": {}, "definitions": {"work_of_separation_J_per_m2": "The energy to part the interface into two relaxed slabs, with the film still strained.", "shortest_distance_across_A": "The shortest distance between an atom of the substrate and one of the film.", "contact_potential_eV": "The film's work function less the substrate's, on the bare faces that join."}, "search": ["the learned potential PET-MAD, with D3's dispersion, relaxed 32 placings, and has a work of separation of 1.76 J/m² for this one", "DyH₂ ends, before relaxing and in one cell of its face, in H, Dy at 0.7 Å, H at 1.5 Å, H at 3.0 Å", "the potential has no spin, and was given Y in place of Dy"], "other_endings": [], "bonding": "shortest distance across 2.08 Å (Al–H, the film's atom first); contacts within 1.17 times their covalent radii and 0.7 Å of both atoms' shortest: Al–Dy 18.5 per nm² at 3.02–3.60 Å", "structure": {"cell_A": [[-1.827, 9.495, 0.0], [-7.309, -6.33, 0.0], [0.0, 0.0, 38.4]], "symbols": "H Dy H H Dy H H Dy H H Dy H H Dy H H Dy H H Dy H H Dy H H Dy H H Dy H H Dy H H Dy H H Dy H H Dy H H Dy H H Dy H H Dy H H Dy H H Dy H H Dy H H Dy H H Dy H H Dy H H Dy H H Dy H H Dy H H Dy H H Dy H Al Al Al Al Al Al Al Al Al Al Al Al Al Al Al Al Al Al Al Al Al Al Al Al Al Al Al Al Al Al Al Al Al Al Al Al Al Al Al Al Al Al Al Al Al Al Al Al Al Al Al Al Al Al Al Al Al Al Al Al Al Al Al Al Al Al Al Al Al Al Al Al", "substrate_atoms": 84, "positions_from_the_learned_potential_A": [[-5.49, -1.05, 7.06], [-5.49, -3.17, 7.99], [-3.67, -2.11, 8.67], [-5.49, -3.17, 10.18], [-3.66, -2.11, 10.96], [-5.49, -1.06, 11.71], [-3.65, -2.11, 13.22], [-5.48, -1.06, 13.93], [-5.47, -3.17, 14.71], [-5.47, -1.05, 16.17], [-5.48, -3.18, 16.97], [-3.68, -2.07, 17.57], [-7.32, 2.11, 7.06], [-7.32, -0.0, 7.99], [-5.49, 1.05, 8.67], [-7.32, -0.0, 10.18], [-5.49, 1.05, 10.96], [-7.32, 2.11, 11.71], [-5.48, 1.06, 13.22], [-7.29, 2.11, 13.93], [-7.32, -0.0, 14.71], [-7.23, 2.08, 16.17], [-7.31, 0.01, 16.97], [-5.49, 1.0, 17.58], [-3.66, 2.11, 7.06], [-3.66, -0.0, 7.99], [-1.84, 1.05, 8.67], [-3.66, -0.0, 10.18], [-1.83, 1.05, 10.96], [-3.66, 2.11, 11.71], [-1.83, 1.05, 13.23], [-3.67, 2.11, 13.95], [-3.65, 0.01, 14.71], [-3.75, 2.15, 16.21], [-3.63, 0.0, 16.97], [-1.83, 1.05, 16.44], [-5.49, 5.28, 7.06], [-5.49, 3.16, 7.99], [-3.67, 4.22, 8.67], [-5.49, 3.16, 10.18], [-3.66, 4.22, 10.96], [-5.49, 5.27, 11.71], [-3.66, 4.22, 13.23], [-5.47, 5.28, 13.96], [-5.49, 3.19, 14.76], [-5.39, 5.34, 16.21], [-5.54, 3.2, 17.07], [-3.65, 4.22, 17.47], [-7.32, -4.22, 7.06], [-0.01, -0.0, 7.99], [-7.32, 4.22, 8.67], [-0.01, -0.0, 10.18], [-7.32, 4.22, 10.96], [-7.32, -4.22, 11.71], [-7.31, 4.23, 13.23], [-7.32, -4.21, 13.93], [-9.13, 3.16, 14.73], [-7.31, -4.13, 16.17], [-9.13, 3.17, 16.97], [-7.31, 4.23, 16.45], [-1.83, 5.28, 7.06], [-1.83, 3.16, 7.99], [-7.32, -2.11, 8.67], [-1.84, 3.16, 10.18], [-7.32, -2.11, 10.96], [-1.84, 5.27, 11.71], [-7.31, -2.11, 13.22], [-1.82, 5.26, 13.95], [-1.85, 3.15, 14.76], [-1.81, 5.17, 16.22], [-1.83, 3.09, 17.08], [-7.25, -2.1, 17.57], [-1.83, -1.05, 7.06], [-3.66, 6.33, 7.99], [-1.84, 7.38, 8.67], [-3.66, 6.33, 10.18], [-1.83, 7.38, 10.96], [-1.84, -1.06, 11.71], [-1.82, 7.38, 13.23], [-1.83, -1.07, 13.93], [-3.63, 6.32, 14.76], [-1.89, -1.11, 16.16], [-3.58, 6.36, 17.08], [-1.81, 7.38, 16.48], [-5.15, 4.76, 31.34], [-6.37, 3.71, 29.01], [-4.86, -4.2, 26.7], [-5.16, 4.77, 24.39], [-6.42, 3.7, 22.11], [-6.66, 5.19, 19.75], [-8.8, 1.6, 31.34], [-2.72, 6.87, 29.01], [-1.2, -1.04, 26.7], [-8.81, 1.6, 24.39], [-2.71, 6.91, 22.12], [-1.28, -1.03, 19.64], [-2.41, 5.29, 31.34], [-3.63, 4.23, 29.01], [-3.94, 5.82, 26.7], [-2.42, 5.29, 24.39], [-3.64, 4.24, 22.23], [-3.97, 5.79, 20.04], [-3.32, 2.65, 31.34], [-4.55, 1.6, 29.01], [-4.86, 3.18, 26.7], [-3.33, 2.66, 24.39], [-4.54, 1.55, 22.11], [-4.82, 3.17, 20.03], [-6.06, 2.13, 31.34], [-7.29, 1.07, 29.01], [-7.6, 2.66, 26.7], [-6.07, 2.13, 24.39], [-7.28, 1.08, 22.01], [-7.57, 2.57, 19.64], [-6.98, -0.51, 31.34], [-8.2, -1.57, 29.01], [-8.51, 0.02, 26.7], [-6.99, -0.51, 24.39], [-8.16, -1.53, 22.11], [-1.29, 6.36, 19.76], [-7.89, -3.15, 31.34], [-1.81, 2.12, 29.01], [-2.12, 3.71, 26.7], [-7.9, -3.15, 24.39], [-1.78, 2.1, 22.12], [-2.12, 3.74, 20.04], [-4.24, 0.02, 31.34], [-5.46, -1.04, 29.01], [-5.77, 0.55, 26.7], [-4.25, 0.02, 24.39], [-5.46, -1.04, 21.97], [-5.65, 0.56, 19.56], [-5.15, -2.62, 31.34], [-6.37, -3.68, 29.01], [-6.68, -2.09, 26.7], [-5.16, -2.62, 24.39], [-6.39, -3.67, 22.01], [-6.77, -2.0, 19.57], [-7.89, 4.24, 31.34], [-9.12, 3.18, 29.01], [-7.6, -4.73, 26.7], [-6.07, -5.26, 24.39], [-7.29, -6.31, 22.01], [-7.55, -4.68, 19.64], [-1.5, 0.54, 31.34], [-2.72, -0.51, 29.01], [-3.03, 1.07, 26.7], [-1.51, 0.55, 24.39], [-2.72, -0.52, 22.01], [-2.97, 1.13, 19.75], [-4.24, 7.4, 31.34], [-5.46, 6.34, 29.01], [-3.94, -1.56, 26.7], [-2.42, -2.09, 24.39], [-3.69, -3.13, 22.12], [-3.99, -1.69, 19.57]], "relaxed_positions_A": [[-5.49, -1.05, 7.06], [-5.49, -3.17, 7.99], [-3.67, -2.11, 8.67], [-5.49, -3.17, 10.18], [-3.66, -2.11, 10.96], [-5.49, -1.06, 11.71], [-3.66, -2.11, 13.19], [-5.48, -1.06, 13.92], [-5.48, -3.18, 14.68], [-5.48, -1.06, 16.16], [-5.49, -3.17, 16.92], [-3.69, -2.07, 17.51], [-7.32, 2.11, 7.06], [-7.32, -0.0, 7.99], [-5.49, 1.05, 8.67], [-7.32, -0.0, 10.18], [-5.49, 1.05, 10.96], [-7.32, 2.11, 11.71], [-5.48, 1.05, 13.19], [-7.29, 2.1, 13.89], [-7.31, -0.0, 14.68], [-7.27, 2.08, 16.13], [-7.3, 0.01, 16.92], [-5.49, 1.01, 17.51], [-3.66, 2.11, 7.06], [-3.66, -0.0, 7.99], [-1.84, 1.05, 8.67], [-3.66, -0.0, 10.18], [-1.83, 1.05, 10.96], [-3.66, 2.11, 11.71], [-1.84, 1.05, 13.2], [-3.68, 2.11, 13.91], [-3.64, 0.0, 14.68], [-3.69, 2.13, 16.18], [-3.64, -0.01, 16.92], [-1.82, 1.05, 16.89], [-5.49, 5.28, 7.06], [-5.49, 3.16, 7.99], [-3.67, 4.22, 8.67], [-5.49, 3.16, 10.18], [-3.66, 4.22, 10.96], [-5.49, 5.27, 11.71], [-3.65, 4.22, 13.21], [-5.46, 5.29, 13.91], [-5.48, 3.19, 14.73], [-5.44, 5.3, 16.18], [-5.53, 3.16, 17.02], [-3.65, 4.22, 17.27], [-7.32, -4.22, 7.06], [-0.01, -0.0, 7.99], [-7.32, 4.22, 8.67], [-0.01, -0.0, 10.18], [-7.32, 4.22, 10.96], [-7.32, -4.22, 11.71], [-7.31, 4.23, 13.2], [-7.32, -4.2, 13.89], [-9.13, 3.17, 14.68], [-7.31, -4.18, 16.13], [-9.13, 3.16, 16.94], [-7.31, 4.23, 16.86], [-1.83, 5.28, 7.06], [-1.83, 3.16, 7.99], [-7.32, -2.11, 8.67], [-1.84, 3.16, 10.18], [-7.32, -2.11, 10.96], [-1.84, 5.27, 11.71], [-7.3, -2.11, 13.19], [-1.82, 5.25, 13.91], [-1.85, 3.15, 14.73], [-1.82, 5.23, 16.17], [-1.8, 3.13, 17.02], [-7.26, -2.09, 17.51], [-1.83, -1.05, 7.06], [-3.66, 6.33, 7.99], [-1.84, 7.38, 8.67], [-3.66, 6.33, 10.18], [-1.83, 7.38, 10.96], [-1.84, -1.06, 11.71], [-1.82, 7.37, 13.2], [-1.83, -1.08, 13.89], [-3.63, 6.31, 14.73], [-1.85, -1.08, 16.13], [-3.63, 6.37, 17.01], [-1.81, 7.38, 16.98], [-5.18, 4.75, 31.36], [-6.41, 3.7, 29.03], [-4.89, -4.21, 26.72], [-5.19, 4.75, 24.41], [-6.42, 3.7, 22.11], [-6.66, 5.22, 19.73], [-8.84, 1.59, 31.36], [-2.75, 6.86, 29.03], [-1.24, -1.05, 26.72], [-8.85, 1.59, 24.41], [-2.72, 6.89, 22.11], [-1.28, -1.06, 19.62], [-2.44, 5.28, 31.36], [-3.67, 4.22, 29.03], [-3.98, 5.81, 26.72], [-2.45, 5.28, 24.41], [-3.65, 4.23, 22.18], [-3.97, 5.78, 19.97], [-3.36, 2.64, 31.36], [-4.58, 1.59, 29.03], [-4.89, 3.17, 26.72], [-3.37, 2.64, 24.41], [-4.55, 1.55, 22.08], [-4.84, 3.17, 19.97], [-6.1, 2.11, 31.36], [-7.32, 1.06, 29.03], [-7.63, 2.64, 26.72], [-6.11, 2.12, 24.41], [-7.28, 1.07, 22.0], [-7.56, 2.58, 19.62], [-7.01, -0.52, 31.36], [-8.24, -1.58, 29.03], [-8.54, 0.01, 26.72], [-7.02, -0.52, 24.41], [-8.18, -1.56, 22.07], [-1.28, 6.32, 19.74], [-7.92, -3.16, 31.36], [-1.84, 2.11, 29.03], [-2.15, 3.7, 26.72], [-7.94, -3.16, 24.41], [-1.8, 2.08, 22.09], [-2.13, 3.72, 19.97], [-4.27, 0.0, 31.36], [-5.5, -1.05, 29.03], [-5.8, 0.53, 26.72], [-4.28, 0.01, 24.41], [-5.47, -1.06, 21.93], [-5.67, 0.56, 19.53], [-5.18, -2.63, 31.36], [-6.41, -3.69, 29.03], [-6.72, -2.1, 26.72], [-5.19, -2.63, 24.41], [-6.41, -3.7, 21.99], [-6.76, -2.03, 19.54], [-7.92, 4.22, 31.36], [-9.15, 3.17, 29.03], [-7.63, -4.74, 26.72], [-6.11, -5.27, 24.41], [-7.29, -6.33, 22.01], [-7.57, -4.68, 19.62], [-1.53, 0.53, 31.36], [-2.75, -0.52, 29.03], [-3.06, 1.06, 26.72], [-1.54, 0.53, 24.41], [-2.72, -0.55, 21.99], [-3.0, 1.13, 19.7], [-4.27, 7.39, 31.36], [-5.5, 6.33, 29.03], [-3.98, -1.58, 26.72], [-2.45, -2.1, 24.41], [-3.68, -3.15, 22.09], [-3.99, -1.67, 19.53]], "largest_force_eV_per_A": 0.078}, "run_times": ["structure search with the learned potential PET-MAD and D3 (156 atoms): 198 s on 16 vCPUs (Intel Xeon).", "r²SCAN+rVV10 relaxation of a slab in our DFT code, 3 runs (72 to 156 atoms): 24 to 109 s each on 16 vCPUs (AMD EPYC).", "r²SCAN+rVV10 single point of a slab in our DFT code, 3 runs (72 to 156 atoms): 20 to 122 s each on 16 vCPUs (AMD EPYC)."]}